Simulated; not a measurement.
{"material": "amorphous SiO₂/largely crystalline HfO₂ with an oxide layer of 75% Dy and 25% Sm", "family": "dipole layers between amorphous silica and largely crystalline hafnia", "design": {"dopant": "Dy", "codopant": "Sm", "share": 25}, "added_cations_1e14_per_cm2": {"Dy": 5.44, "Sm": 1.81}, "method": "Learned potentials made this structure. NEP89 quenched the two films, and PET-MAD relaxed them, and then, with every mass set to 25 u, melted the middle of the stack at 5000 K, held it at 3200 K for 4.5 ps, cooled it to 1400 K in 9 ps and then to 100 K, and relaxed it. r²SCAN in our DFT code at 500 eV (PAW, Γ point, dipole correction) then relaxed it for up to 12 steps, towards 0.12 eV/Å. Atoms tagged 0 stayed where the potentials put them, and those tagged 2 moved as one body. The undoped stacks' and crystalline oxides' values were calculated beforehand in our DFT code, with the same PAW files. A threshold shift is the vacuum step of a blank, which is the same stack with a layer of HfO₂, less this stack's. The learned potential is poor for open 4f shells, so it melted Y in place of Dy, and only the DFT relaxation tells the two apart. There Dy is trivalent, with its 4f electrons held in the core, so their levels are left out of the gap. The learned potential is poor for open 4f shells, so it melted Y in place of Sm, and only the DFT relaxation tells the two apart. There Sm is trivalent, with its 4f electrons held in the core, so their levels are left out of the gap.", "check_against_measurements": "This method missed its check: for six elements, differences between mean shifts were 0.32 V off, where 0.25 was allowed and predicting no change gives 0.44. That supports a large change's direction, and not its size. The other quantities are unchecked. Measured with Dy alone, in other stacks: about −0.25 V from a 1 nm cap, of which an unknown share reached the interface (Van Elshocht et al., Journal of Vacuum Science and Technology B 27, 209, 2009). No measured shift was compared for Sm.", "limits": "There is no silicon channel, gate metal or fixed charge, and the layer was put at the interface by hand. The potentials have no explicit long-range electrostatics. PET-MAD's energies favour large dipoles more than r²SCAN's do, so it probably exaggerates differences between layers. The slab's free faces can set its gap. The melt's height is fixed by an assumed volume for each oxide, which the added thickness mostly repeats.", "note": "This is one small glass. Its step scatters from glass to glass by 0.6 to 1.2 V, depending on the layer, so only the mean of many is a prediction. A state's shares are as our DFT code divides it among the atoms, and another division would give other shares.", "caution": "Some of these results are doubtful; see the notes after them.", "zero_of_the_shifts": "The blank only adds HfO₂ to HfO₂, which should shift nothing, yet its vacuum step lies 0.26 ± 0.05 V from that of the stack with no layer, for an unknown cause. So the zero of these shifts is unsure by about that much, and those from the blank were mostly more negative than the measured ones.", "threshold_shift_of_all_cells_V": {"mean": -0.396, "standard_error": 0.062, "cells": 128, "mean_from_the_stack_with_no_layer": -0.131}, "r2SCAN": {"vacuum_step_hafnia_less_silica_eV": -0.586, "slab_gap_eV": 4.353, "highest_filled_state_shares": {"O": 0.95, "Si": 0.0, "Hf": 0.05, "Dy": 0.0, "Sm": 0.0}, "lowest_empty_state_shares": {"O": 0.62, "Si": 0.04, "Hf": 0.12, "Dy": 0.12, "Sm": 0.09}, "threshold_shift_V": -0.43, "largest_force_left_eV_per_angstrom": 0.057, "dopants": {"Dy": {"effective_coordination_number": 5.18, "oxygen_bond_angstrom": 2.234, "share_of_its_oxygens_on_Si": 0.35, "share_of_its_oxygens_on_Hf": 0.4}, "Sm": {"effective_coordination_number": 4.83, "oxygen_bond_angstrom": 2.319, "share_of_its_oxygens_on_Si": 0.1, "share_of_its_oxygens_on_Hf": 0.5}}, "Si_O_Si_bridges": 45, "oxygens_on_one_Si": 6, "O_O_bonds": 0}, "structure_from_the_learned_potentials": {"cell_angstrom": [10.5, 10.5, 30.0], "elements": "O Si O O O Si Si Si Si O O Si O O O O Si O O O O O O Si O Si O O O O O Si O O O O Si O O Si O O Si O Si Si O O O Si Si Si Si O Si Si O Si O O O Si Si O O O O O O O O O O Hf O O O Hf Hf Hf O O O Hf O O O O Hf Hf Hf Hf O Hf Hf O O O O O Hf Hf O O O Hf Hf Hf O O O O O O O Hf O O O O O O O Hf O O Hf Hf Hf O O Hf O O O O Hf O O O O O O Hf Dy Dy O O O O O Dy Dy Sm O O O O O Sm O O Dy Dy", "tags": "10011101111111000001100011010111011110101011100001010001110100000111000122221112212121111111212211222121222122221112111221121212211122112211221211111111111111111111", "positions_angstrom": [[4.78, 9.931, 12.215], [4.524, 10.298, 6.156], [1.972, 4.996, 6.702], [3.311, 0.009, 10.152], [1.651, 4.042, 10.545], [5.58, 3.378, 11.808], [3.104, 3.962, 7.272], [0.598, 4.055, 11.738], [5.709, 8.827, 11.483], [1.093, 8.464, 10.576], [9.586, 4.662, 11.526], [0.876, 8.78, 12.175], [3.097, 1.55, 12.35], [7.001, 3.383, 10.966], [4.598, 0.019, 7.794], [3.506, 0.895, 5.493], [0.924, 6.164, 7.167], [7.426, 4.479, 6.549], [9.435, 8.549, 8.866], [0.234, 2.667, 12.411], [7.309, 8.996, 11.736], [1.912, 10.171, 7.097], [0.801, 6.593, 8.736], [9.848, 1.529, 6.5], [1.021, 7.502, 13.218], [8.646, 6.046, 11.605], [3.828, 8.836, 5.932], [7.932, 0.707, 12.873], [4.62, 3.964, 6.605], [1.698, 3.167, 17.208], [3.557, 5.817, 11.051], [0.013, 7.653, 9.69], [3.237, 8.404, 8.45], [5.707, 2.109, 12.747], [5.416, 4.788, 12.637], [3.45, 6.327, 13.617], [3.328, 0.107, 11.798], [7.57, 10.186, 7.749], [5.871, 0.603, 14.906], [2.565, 8.672, 6.976], [9.907, 9.512, 12.352], [9.697, 3.078, 6.907], [6.719, 1.401, 13.807], [5.38, 7.394, 12.179], [4.47, 6.087, 12.369], [2.15, 1.126, 6.376], [9.974, 0.565, 7.813], [9.91, 5.659, 6.783], [6.497, 2.114, 7.136], [3.22, 4.417, 10.305], [7.138, 0.727, 6.566], [8.496, 10.13, 11.77], [8.919, 4.444, 7.255], [8.658, 4.427, 8.873], [4.135, 9.626, 9.079], [7.307, 4.46, 9.78], [5.378, 8.926, 9.889], [1.828, 6.224, 13.86], [6.092, 4.233, 8.751], [2.142, 9.706, 12.491], [2.488, 2.455, 7.272], [8.942, 10.105, 8.631], [6.124, 3.7, 7.208], [1.508, 7.546, 6.493], [8.492, 1.073, 5.721], [7.379, 5.86, 10.597], [8.713, 0.13, 10.205], [9.627, 7.079, 10.908], [3.309, 4.565, 8.737], [6.03, 0.002, 5.62], [0.724, 1.404, 5.643], [4.307, 3.333, 10.805], [3.59, 2.7, 22.689], [5.34, 3.816, 22.971], [0.093, 5.226, 22.489], [5.333, 5.187, 24.44], [3.631, 6.795, 18.697], [7.112, 0.185, 20.379], [7.115, 5.5, 20.323], [7.092, 1.233, 24.08], [7.09, 10.477, 22.498], [5.246, 2.966, 17.13], [1.838, 10.437, 24.452], [5.346, 2.752, 19.199], [7.087, 7.95, 22.681], [5.296, 1.281, 20.627], [8.804, 9.301, 20.75], [0.569, 6.499, 18.447], [1.865, 7.97, 19.142], [3.566, 0.177, 20.34], [0.132, 5.507, 20.349], [1.913, 2.796, 19.198], [3.578, 5.227, 22.489], [8.848, 2.756, 19.253], [8.843, 3.815, 22.974], [8.836, 5.19, 24.441], [7.089, 1.624, 18.895], [5.351, 4.083, 20.798], [8.845, 10.438, 24.45], [5.34, 10.438, 24.454], [5.337, 9.068, 22.981], [3.608, 5.463, 20.377], [3.587, 10.476, 22.497], [1.828, 9.264, 20.795], [0.092, 2.7, 22.691], [3.583, 6.478, 24.074], [1.84, 3.818, 22.977], [0.083, 0.06, 20.346], [0.091, 10.478, 22.493], [0.086, 7.952, 22.684], [5.344, 2.38, 24.5], [1.832, 7.63, 24.504], [8.795, 4.133, 20.855], [6.881, 6.842, 18.738], [7.13, 4.116, 18.841], [3.591, 1.231, 24.08], [7.506, 2.649, 14.548], [8.926, 6.597, 20.158], [6.964, 9.346, 18.829], [1.842, 2.38, 24.507], [5.338, 7.628, 24.502], [0.077, 4.019, 19.037], [9.073, 2.879, 17.233], [7.085, 6.481, 24.07], [0.103, 9.146, 18.806], [7.082, 5.226, 22.485], [5.291, 8.026, 19.25], [8.838, 9.068, 22.977], [0.092, 1.229, 24.081], [0.167, 1.451, 18.791], [1.873, 6.642, 20.654], [8.631, 8.113, 18.72], [7.094, 2.701, 22.686], [8.833, 7.63, 24.501], [5.308, 9.284, 20.84], [1.912, 4.094, 20.822], [1.836, 9.068, 22.977], [3.585, 7.951, 22.69], [1.863, 1.278, 20.608], [3.621, 4.134, 18.844], [1.836, 5.188, 24.451], [8.841, 2.381, 24.507], [8.896, 1.285, 20.644], [0.086, 6.482, 24.074], [7.571, 6.823, 15.255], [0.173, 4.804, 16.829], [5.317, 6.607, 20.69], [3.567, 9.285, 18.815], [2.066, 0.853, 15.502], [8.302, 6.144, 13.158], [8.786, 5.117, 15.628], [9.139, 3.808, 13.777], [7.179, 3.753, 16.524], [3.899, 4.731, 16.447], [8.61, 7.909, 16.778], [0.135, 3.077, 15.075], [1.266, 4.911, 13.004], [1.702, 5.854, 15.43], [5.929, 5.567, 15.974], [0.302, 1.516, 16.582], [3.657, 3.181, 15.037], [3.614, 1.539, 18.706], [4.135, 1.34, 16.115], [1.967, 2.392, 13.915]]}, "structure_after_r2SCAN": {"cell_angstrom": [10.5, 10.5, 30.0], "elements": "O Si O O O Si Si Si Si O O Si O O O O Si O O O O O O Si O Si O O O O O Si O O O O Si O O Si O O Si O Si Si O O O Si Si Si Si O Si Si O Si O O O Si Si O O O O O O O O O O Hf O O O Hf Hf Hf O O O Hf O O O O Hf Hf Hf Hf O Hf Hf O O O O O Hf Hf O O O Hf Hf Hf O O O O O O O Hf O O O O O O O Hf O O Hf Hf Hf O O Hf O O O O Hf O O O O O O Hf Dy Dy O O O O O Dy Dy Sm O O O O O Sm O O Dy Dy", "tags": "10011101111111000001100011010111011110101011100001010001110100000111000122221112212121111111212211222121222122221112111221121212211122112211221211111111111111111111", "positions_angstrom": [[4.784, 9.887, 12.201], [4.524, 10.298, 6.156], [1.972, 4.996, 6.702], [3.303, -0.011, 10.152], [1.67, 3.943, 10.514], [5.598, 3.345, 11.79], [3.104, 3.962, 7.272], [0.612, 3.993, 11.7], [5.717, 8.799, 11.451], [1.094, 8.455, 10.569], [9.618, 4.636, 11.485], [0.884, 8.756, 12.169], [3.116, 1.529, 12.323], [7.024, 3.359, 10.954], [4.598, 0.019, 7.794], [3.506, 0.895, 5.493], [0.924, 6.164, 7.167], [7.426, 4.479, 6.549], [9.435, 8.549, 8.866], [0.243, 2.625, 12.401], [7.316, 8.964, 11.7], [1.912, 10.171, 7.097], [0.801, 6.593, 8.736], [9.848, 1.529, 6.5], [1.016, 7.46, 13.189], [8.675, 6.01, 11.592], [3.828, 8.836, 5.932], [7.937, 0.658, 12.861], [4.62, 3.964, 6.605], [1.781, 3.02, 17.143], [3.536, 5.759, 11.046], [0.01, 7.651, 9.687], [3.237, 8.404, 8.45], [5.737, 2.085, 12.732], [5.41, 4.756, 12.61], [3.456, 6.324, 13.584], [3.335, 0.077, 11.798], [7.57, 10.186, 7.749], [5.909, 0.59, 14.895], [2.565, 8.672, 6.976], [9.911, 9.484, 12.35], [9.697, 3.078, 6.907], [6.747, 1.383, 13.795], [5.381, 7.351, 12.1], [4.469, 6.058, 12.34], [2.15, 1.126, 6.376], [9.974, 0.565, 7.813], [9.91, 5.659, 6.783], [6.497, 2.114, 7.136], [3.227, 4.358, 10.296], [7.138, 0.727, 6.566], [8.501, 10.097, 11.754], [8.919, 4.444, 7.255], [8.658, 4.427, 8.873], [4.135, 9.626, 9.079], [7.31, 4.449, 9.778], [5.393, 8.927, 9.858], [1.834, 6.181, 13.819], [6.092, 4.233, 8.751], [2.155, 9.67, 12.493], [2.488, 2.455, 7.272], [8.942, 10.105, 8.631], [6.124, 3.7, 7.208], [1.508, 7.546, 6.493], [8.492, 1.073, 5.721], [7.389, 5.841, 10.602], [8.719, 0.123, 10.199], [9.625, 7.07, 10.896], [3.309, 4.565, 8.737], [6.03, 0.002, 5.62], [0.724, 1.404, 5.643], [4.338, 3.288, 10.772], [3.693, 2.564, 22.628], [5.443, 3.681, 22.909], [0.196, 5.091, 22.428], [5.436, 5.052, 24.378], [3.741, 6.64, 18.605], [7.203, 0.063, 20.319], [7.222, 5.377, 20.281], [7.196, 1.098, 24.019], [7.193, 10.341, 22.437], [5.329, 2.918, 17.096], [1.942, 10.302, 24.391], [5.443, 2.633, 19.154], [7.19, 7.815, 22.62], [5.383, 1.159, 20.567], [8.902, 9.172, 20.679], [0.684, 6.362, 18.4], [1.968, 7.841, 19.082], [3.666, 0.04, 20.274], [0.252, 5.38, 20.298], [1.997, 2.667, 19.132], [3.681, 5.092, 22.428], [8.945, 2.638, 19.217], [8.946, 3.68, 22.912], [8.94, 5.054, 24.379], [7.189, 1.511, 18.845], [5.454, 3.959, 20.743], [8.948, 10.302, 24.389], [5.443, 10.303, 24.392], [5.44, 8.933, 22.919], [3.707, 5.338, 20.332], [3.69, 10.34, 22.435], [1.933, 9.141, 20.733], [0.195, 2.565, 22.63], [3.686, 6.343, 24.013], [1.943, 3.682, 22.916], [0.182, -0.066, 20.293], [0.195, 10.342, 22.431], [0.189, 7.816, 22.623], [5.447, 2.245, 24.439], [1.935, 7.495, 24.443], [8.895, 4.004, 20.797], [7.009, 6.723, 18.71], [7.224, 4.005, 18.792], [3.694, 1.095, 24.019], [7.562, 2.614, 14.517], [9.042, 6.467, 20.129], [7.064, 9.233, 18.768], [1.946, 2.244, 24.446], [5.441, 7.492, 24.441], [0.178, 3.894, 18.986], [9.154, 2.824, 17.194], [7.188, 6.345, 24.008], [0.215, 9.022, 18.758], [7.186, 5.091, 22.424], [5.399, 7.895, 19.192], [8.941, 8.933, 22.915], [0.195, 1.094, 24.019], [0.233, 1.336, 18.752], [1.988, 6.526, 20.602], [8.741, 7.994, 18.716], [7.197, 2.566, 22.625], [8.936, 7.495, 24.44], [5.414, 9.16, 20.775], [2.002, 3.967, 20.765], [1.939, 8.933, 22.916], [3.688, 7.816, 22.629], [1.965, 1.153, 20.534], [3.699, 3.994, 18.82], [1.94, 5.053, 24.39], [8.944, 2.245, 24.446], [8.989, 1.157, 20.599], [0.189, 6.347, 24.013], [7.696, 6.761, 15.256], [0.238, 4.653, 16.788], [5.409, 6.486, 20.627], [3.67, 9.142, 18.757], [2.162, 0.813, 15.369], [8.35, 6.094, 13.146], [8.869, 5.039, 15.593], [9.187, 3.779, 13.746], [7.258, 3.698, 16.503], [3.959, 4.768, 16.489], [8.743, 7.813, 16.769], [0.177, 3.019, 15.038], [1.308, 4.87, 12.941], [1.69, 5.796, 15.375], [6.053, 5.546, 15.965], [0.303, 1.313, 16.486], [3.732, 3.167, 15.009], [3.714, 1.401, 18.623], [4.172, 1.326, 16.098], [2.043, 2.422, 13.909]]}, "notes_on_the_results": {"known_limit": "Where our DFT code holds a lanthanide's 4f shell in the core, it uses pslibrary's PAW files with an added f projector. That projector was set by agreement with VASP, so a repeat in VASP isn't wholly independent. "}, "run_times": ["melt and quench of 2 cells with the learned potential PET-MAD, 64 runs (164 atoms): 2,102 to 5,793 s each on 4 vCPUs (AMD EPYC, Intel Xeon).", "r²SCAN relaxation in our DFT code, 128 runs (164 atoms): 162 to 1,256 s each on 16 vCPUs (AMD EPYC, Intel Xeon).", "HSE06 single point in our DFT code, 4 runs (164 atoms): 432 to 1,277 s each on 16 vCPUs (AMD EPYC, Intel Xeon)."]}